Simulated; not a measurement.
{"formula": "SmVO4", "space_group": "I4_1/amd", "property": "relaxed structure and formation energy", "method": {"name": "r²SCAN", "program": "our DFT code", "known_error": "On compounds of trivalent lanthanides with 4f in the core in our tests, it missed measured volumes by 1.5% and five formation enthalpies by 0.1 eV per atom on average. Its competing phases and elements may have used one too. Put on one zero, their energies agreed within 0.13 meV per atom in nine of ten, but about one magnetic run in fifty ended in another state."}, "notes": ["The hull is built from a list of measured and predicted phases of these elements, in the same method. Most of those were relaxed by a learned potential and then loosely by DFT, which in a few left the potential's cell as it was.", "The formation energy is relative to rhombohedral Sm, bcc V and O₂ molecules.", "Sm is calculated as trivalent, with its 4f electrons held in the core, so their moment and levels are left out. Its PAW file is pslibrary's, regenerated with an added f projector that was set by agreement with VASP.", "Holding 4f in the core leaves false steps in formation energy from one lanthanide to the next. In our tests against measurement, and relative to La₂O₃, the sesquioxides in plain r²SCAN are bound too weakly by 0.4 eV for each Pr, 0.25 for Nd and 0.1 for Sm, and too strongly by up to 0.1 for Tb to Er and 0.2 for Tm. Gd's and Lu's, with 4f in the valence, are 0.15 and 0.2 too weak on that scale. The steps are smaller in alloys. The energy above the hull mostly cancels these steps. A frozen 4f shell overstates the lanthanides' contraction. In our r²SCAN tests against measured cells, insulators' volumes were typically 2% too large with Pr or Nd and 1 to 2% too small with Dy to Tm, against 0.5% too large with Y, La or Lu. Sm's empty 4f level may really lie below the conduction band, and narrow the gap.", "The gap in r²SCAN is usually too narrow, unless a real 4f level lies inside it."], "structure": {"origin_choice": 2, "cell": {"a": 7.271, "c": 6.369}, "sites": [["Sm", "4a", 0, 0.75, 0.125], ["V", "4b", 0, 0.25, 0.375], ["O", "16h", 0, 0.069, 0.204]], "relaxed_in": "r²SCAN", "before_relaxation": {"source": "a measured one from the Crystallography Open Database", "space_group": "I4_1/amd", "origin_choice": 2, "cell": {"a": 7.24, "c": 6.36}, "sites": [["Sm", "4a", 0, 0.75, 0.125], ["V", "4b", 0, 0.25, 0.375], ["O", "16h", 0, 0.06, 0.225]]}}, "values": {"formation_energy_eV_per_atom": -3.28, "energy_above_hull_meV_per_atom": 0, "band_gap_eV": 3.36, "gap_is_direct": true, "least_direct_gap_eV": 3.36, "density_g_per_cm3": 5.23, "volume_Å3_per_atom": 14.03, "magnetic_order_without_4f_moments": "none", "dimensions_of_bonding": 3, "is_polar": false, "nearest_neighbours_Å": {"V–O": 1.71, "Sm–O": 2.37}, "neighbours": {"Sm": "8 O (4 at 2.37 and 4 at 2.47 Å) [distorted SmO₈ triangular dodecahedron]", "V": "4 O at 1.71 Å [VO₄ tetrahedron, angles 101 to 114°]", "O": "1 V at 1.71 Å and 2 Sm at 2.37 and 2.47 Å"}, "shortest_distances_of_other_pairs_Å": {"Sm–V": 3.18, "Sm–Sm": 3.97, "V–V": 3.97}, "lowest_mixture_of_other_formulas": [{"formula": "Sm5V2O12", "space_group": "C2/m", "share_of_atoms": 0.633, "formation_energy_eV_per_atom": -3.441, "structure_is_from": "Alexandria"}, {"formula": "V2O5", "space_group": "P4/n", "share_of_atoms": 0.35, "formation_energy_eV_per_atom": -2.478, "structure_is_from": "our own calculations"}, {"formula": "O2", "space_group": "C2/m", "share_of_atoms": 0.017, "formation_energy_eV_per_atom": -0.028, "structure_is_from": "the Materials Project"}], "energy_above_that_mixture_meV_per_atom": -233}, "measured": ["Measured at an unlisted temperature: a = 7.240 Å and c = 6.360 Å (Milligan and Vernon, Journal of Physical Chemistry 56, 145, 1952; COD 1527826). The relaxed volume is 1.0% larger. In the measured cell, the relaxed fractional coordinates put every atom within 0.15 Å of its measured place.", "The measured bulk modulus is 129 GPa, at room temperature, by x-ray diffraction under pressure (quoted by Errandonea and Garg, arXiv:1805.12418, 2018).", "The measured pressure of the first change of structure is 6.7 GPa, to the scheelite type, at room temperature, by synchrotron x-ray diffraction, on a powder (Popescu et al., arXiv:1601.05734, 2016).", "The measured linear thermal expansion is 10.29 × 10⁻⁶/K, along c, from 303 to 1,173 K, from the unit cell's expansion (quoted by Koryttseva et al., arXiv:2312.08738, 2023). Expansion usually quickens as a crystal warms, so a value that takes in higher temperatures tends to lie above the one at 300 K.", "The measured linear thermal expansion is 3.52 × 10⁻⁶/K, in the basal plane, from 303 to 1,173 K, from the unit cell's expansion (quoted by Koryttseva et al., arXiv:2312.08738, 2023). Expansion usually quickens as a crystal warms, so a value that takes in higher temperatures tends to lie above the one at 300 K.", "Measured: volume 13.89 Å³/atom (diffraction)."], "notes_on_the_results": {"notes": ["DFT reaches this structure both by itself and after a learned potential has taken the relaxation's first steps. No distortion of lower symmetry was looked for, except any that an order of spins or orbitals brings, so the crystal may be unstable against one.", "Through its 8 O, Sm shares edges with 4 Sm and 2 V, and corners with 4 V. Through its 4 O, V shares edges with 2 Sm, and corners with 4 Sm.", "The V₂O₅ in the mixture lies 12 meV per atom below a measured form, which is in space group Pmmn (COD 2020756).", "Another structure of this formula, one from the Materials Project in space group I4_1/a, lies 20 meV per atom above the crystal.", "The relaxed crystal is itself among the listed phases, one from the Materials Project, and the Materials Project or the COD lists a sample in its space group.", "No moments survive from a start with parallel spins.", "The band gap is direct, at Γ."]}, "run_times": {"relaxation_and_ground_state": ["Our DFT code, r²SCAN single point, 3 runs (12 atoms): from 5 s (4×4×4 k-mesh, spin-polarised) to 11 s (6×6×6 k-mesh) on 4 vCPUs (AMD EPYC), summing to 24 s.", "Our DFT code, r²SCAN relaxation, 2 runs (12 atoms, 6 steps): 9 s (32 k-points) and 10 s (4×4×4 k-mesh) on 4 vCPUs (AMD EPYC).", "Our DFT code, r²SCAN single point with band energies, 3 runs (12 atoms, 4×4×4 k-mesh): from 7 s (bands at 10 k-points) to 13 s (bands at 60 k-points) on 4 vCPUs (AMD EPYC), summing to 28 s.", "Together these used 4.7 vCPU-minutes."]}}